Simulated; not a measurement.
{"formula": "Ba(OH)Br", "space_group": "P6_3mc", "property": "spin–orbit splittings at the band edges", "method": {"name": "r²SCAN with spin–orbit coupling", "program": "dft", "known_error": "In our tests on 11 semiconductors with no atom heavier than tellurium, r²SCAN's split-off energies were typically 5% under the measured ones (in Carrier and Wei, arXiv:cond-mat/0403409), while its gaps are usually too narrow, and its spin splittings have had only one test against measurement (Sakano et al., arXiv:1205.3005)."}, "notes": ["The bands, and so the gap, were made self-consistent with spin–orbit coupling, with no atom moved.", "The remaining notes are on the crystal's structure and ground state.", "The gap in r²SCAN is typically 20 to 30% too narrow, by our tests."], "caution": "The crystal's structure or ground state is in some doubt; see the notes after the results.", "structure": {"cell": {"a": 4.477, "c": 10.965}, "sites": [["Ba", "2b", "1/3", "2/3", 0], ["O", "2a", 0, 0, 0.0598], ["H", "2a", 0, 0, 0.148], ["Br", "2b", "1/3", "2/3", 0.3047]], "relaxed_in": "r²SCAN", "starting_structure": "a calculated one from the Open Quantum Materials Database"}, "values": {"r²SCAN_gap_without_the_coupling_eV": 5.15, "r²SCAN_gap_with_the_coupling_eV": 5.02, "valence_top_at": "Γ", "conduction_bottom_at": "Γ", "valence_spin_splitting_meV": 0, "valence_spin_splitting_coefficient_α_eV_Å": "under 0.05", "conduction_spin_splitting_meV": 0, "conduction_spin_splitting_coefficient_α_eV_Å": "under 0.05"}, "ground_state": {"method": "r²SCAN", "program": "dft", "energy_above_hull_meV_per_atom": 18, "magnetic_order": "none"}, "notes_on_the_results": {"notes": ["Without the coupling, neither edge is a threefold level that lies clear of the other bands, so no split-off energy is given.", "Spins at the valence edge: the band's two branches lie within 1 meV of each other. Near Γ they have no splitting that is linear in k, or one with a coefficient under 0.05 eV Å.", "Spins at the conduction edge: the band's two branches lie within 1 meV of each other. Near Γ they have no splitting that is linear in k, or one with a coefficient under 0.05 eV Å. The fit gives about 0.008, which is too small to be resolved here.", "The remaining notes are on the crystal's structure and ground state.", "The crystal lies 18 meV per atom above another structure of this formula, one from the Materials Project in space group Pnma."]}, "run_times": {"this_property": ["r²SCAN+SOC single point with band energies (8 atoms, 75 k-points, with a search for the band edges over many further k-points): 14 s on 16 vCPUs (Intel Xeon)."]}}